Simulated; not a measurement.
{"film": "amorphous In–Ga–Zn oxide (In:Ga:Zn = 1:1:4)", "defect": "one added H", "method": "Plane-wave PAW DFT in VASP 6.6.1, with the potentials In_d, Ga_d_GW, Zn, O and H, at 450 eV, in a periodic amorphous cell of about 72 metal atoms, made self-consistent at the one k-point (¼, ¼, ¼). Each run begins with a rough one in PBEsol, which in a charged cell gives a BRMIX warning, as it starts from neutral atoms. Every run is a single point at a structure that r²SCAN relaxed in our DFT code, in a cell that a learned potential had quenched. A defect's structure is a minimum from a search about one site. It needn't be the lowest there, nor its charge the stable one. The cell has one defect for about 100 O, and a uniform background cancels any charge. Its O are matched to the perfect film's by the least movement, which also names any vacant site, and a distance from the defect is from the nearest of that site and its H. r²SCAN and LAK are meta-GGAs, and HSE06 is a screened hybrid. A quadrupole coupling, as NMR sees it, is C_Q = eQV_zz/h, where V_zz is the largest principal value in size of the electric field gradient at the nucleus, with the atoms at rest and no spin. η is that tensor's asymmetry, from 0 to 1, and near 1 the sign of C_Q means little. Q is 2.85783 for ²H, −25.58 for ¹⁷O, 772 for ¹¹⁵In, 107 for ⁷¹Ga and 122 for ⁶⁷Zn, in mb (Pyykkö, Mol. Phys. 116, 1328, 2018), the last good to 8%. The cores are frozen, so their polarisation is left out. The atoms described are any H, any hydroxyl's O, the nearest metal to any H on metal and, where electrons are trapped, the nearby metal or pair of metals whose spheres gain most s electrons in r²SCAN. Beside an H, those must also match the metals that hold the electrons in our DFT code. If that leaves no O or no metal, the most changed one is added, which is that within 4 Å whose 1s level the defect moves most, up or down. In, Ga and Zn count as bonded to O within 2.65, 2.35 and 2.5 Å, and to H within 2.45, 2.2 and 2.25, and H to O within 1.3.", "film's_making": "The film is modelled by 6 cubic, periodic and stoichiometric cells of 156 atoms, with no surface and no hydrogen of their own. A learned potential cooled each from a melt, at 10 K/ps from 1,900 to 700 K, at no pressure. 2 more of this film's cells were dropped for beginning to crystallise. r²SCAN relaxed the cells to zero pressure, though a cube keeps a shear stress of about 1 GPa, and aged them: it put a vacancy (neutral, and +2) or a proton at each O, or a hydride beside each metal atom, relaxed, undid that and relaxed again, and kept any form that was over 0.04 eV lower with no O–O or metal–metal bond. A wider search can still find lower ones. A sputtered or ALD film isn't made so, and its structure may differ.", "known_errors": "Against PySCF's r²SCAN with all electrons in 11 small molecules, the gradients at In, Ga and Zn were on average 10 to 12% too small with the usual potentials, and 2 to 4% with semicore ones, which free the next s and p shells. With either they were about 4% too small at O, and 3% too large at H. In four cells of amorphous InGaZnO₄, semicore potentials raised In's by 10%, Ga's by 9% and Zn's by 4%. No value here is corrected for that. In five defects' cells with the usual potentials, a cutoff of 600 eV or four k-points moved an element's in r²SCAN by under 1% on average. No larger cell was tried, and no second code has repeated a film.", "lab_check": "Against seven measured couplings of Zn, Ga and O in crystalline oxides and hydroxides, r²SCAN's median miss was 20%, which misses our bar of 15%, LAK's 20% and HSE06's 18%. r²SCAN's were 20 to 26% too small at three Ga, 43% at the one Zn, and up to 17% too large at three O. With semicore potentials, which we tried afterwards, its median miss was 18%. We found none at In or H, or in a film.", "series": "Quadrupole couplings: added H atoms in amorphous In–Ga–Zn oxide (In:Ga:Zn = 1:1:4)", "cell": {"name": "cell 4, site 133", "atoms_with_no_defect": "In12 Ga12 Zn48 O84", "side_Å": 12.52, "film's_density_g/cm³": 5.7}, "charge": "−1", "hydrogen_is": "H on metal", "atoms_within_4_Å_of_the_defect_or_described_below,_by_their_numbers_in_this_cell,_xyz_in_Å": "H 156: 0.00 0.00 0.00; Zn 56: 1.17 0.83 -0.82; In 0: -0.86 -1.74 -0.64; Zn 46: -2.01 0.95 1.02; O 104: -0.57 -0.46 -2.44; O 135: 1.93 1.64 0.81; O 85: -0.08 -2.44 1.30; O 111: -2.69 -0.67 0.17; O 124: -2.21 1.77 -0.85; Zn 48: -1.07 1.50 -2.46; O 84: 2.59 -1.69 0.11; O 121: -0.96 2.05 2.21; O 133: 0.63 2.39 -2.07; Ga 13: 0.74 2.72 1.67; Zn 37: 3.15 -0.22 1.25; O 82: 0.55 -3.01 -1.71; O 106: 2.93 1.04 -1.65; Ga 23: 1.66 -2.98 1.01; Zn 49: 1.14 -0.68 -3.35; Zn 70: -0.99 -1.86 2.95; Ga 16: -3.56 0.43 -1.09; O 130: 2.35 -0.50 2.96", "about_this_form": ["This form came from a search for H on metal, which usually isn't the lowest at this charge: in r²SCAN a hydroxyl beside a metal–metal bond is often lower."], "nuclei": [{"nucleus": "²H of atom 156", "is": "an H on metal", "neighbours_(and_how_many_O_each_metal_has)": "Zn at 1.65 Å (3 O), In at 2.04 Å (5 O); nearest O at 2.54 and 2.66 Å", "C_Q_MHz": {"r²SCAN": 0.053, "LAK": 0.055, "HSE06": 0.055}, "η": {"r²SCAN": 0.4, "LAK": 0.4, "HSE06": 0.41}}, {"nucleus": "¹⁷O of atom 124", "is": "the most changed O within 4 Å", "neighbours_(and_how_many_O_each_metal_has)": "Ga at 1.92 Å (4 O), Zn at 1.94 Å (4 O), Zn at 1.99 Å (4 O), Zn at 2.06 Å (4 O)", "from_the_defect_Å": 2.96, "in_the_perfect_film": "Ga at 1.84 Å (4 O), Zn at 1.91 Å (4 O), Zn at 1.94 Å (4 O)", "moved_from_there_Å": 0.21, "in_the_perfect_film_in_r²SCAN": {"C_Q_MHz": 1.75, "η": 0.57}, "C_Q_MHz": {"r²SCAN": 0.94, "LAK": 0.9, "HSE06": 0.96}, "η": {"r²SCAN": 0.73, "LAK": 0.68, "HSE06": 0.81}}, {"nucleus": "⁶⁷Zn of atom 56", "is": "the nearest metal to an H on metal", "neighbours": "O at 1.96, 1.97 and 2.08 Å; H at 1.65 Å; nearest metal Zn at 2.87 Å", "from_the_defect_Å": 1.65, "in_the_perfect_film": "O at 1.92, 1.96, 1.96 and 2.08 Å; nearest metal Zn at 2.76 Å", "moved_from_there_Å": 0.29, "in_the_perfect_film_in_r²SCAN": {"C_Q_MHz": 20.8, "η": 0.8}, "C_Q_MHz": {"r²SCAN": 21.8, "LAK": 22.3, "HSE06": 22.5}, "η": {"r²SCAN": 0.88, "LAK": 0.9, "HSE06": 0.93}}], "other_atoms_within_4_Å": {"columns": "the atom (and its neighbours), its distance from the defect in Å, C_Q in MHz in the perfect film in r²SCAN, the same here in r²SCAN, LAK and HSE06, and η here in r²SCAN", "rows": ["In 0 (5 O and 1 H, was 5 O) 2.04 -176 130 128 137 0.97", "Zn 46 (4 O) 2.45 -19.6 -28.2 -28.5 -29.3 0.55", "O 104 (InZn3) 2.54 -2.22 2.44 2.36 2.48 0.69", "O 135 (InGaZn2) 2.66 -3.56 -3.83 -3.65 -4.01 0.15", "O 85 (InGaZn2, was InGaZn) 2.76 4.78 4.17 3.94 4.31 0.75", "O 111 (In2GaZn) 2.78 1.77 -1.78 -1.77 -1.79 0.87", "Zn 48 (4 O) 3.08 19.6 -10.7 -10.8 -11.2 0.50", "O 84 (InGaZn) 3.09 4.88 5.10 4.73 5.27 0.31", "O 121 (GaZn3) 3.17 3.04 2.36 2.22 2.44 0.44", "O 133 (Zn4) 3.23 2.08 1.99 1.84 2.07 0.62", "Ga 13 (4 O) 3.27 18.8 -15.9 -15.9 -16.5 0.91", "Zn 37 (4 O) 3.40 29.8 33.0 33.8 33.6 0.10", "O 82 (In3Zn) 3.50 2.43 2.41 2.27 2.57 0.58", "O 106 (InZn3) 3.53 -2.27 1.80 1.65 1.89 0.71", "Ga 23 (4 O) 3.56 23.9 21.7 21.7 22.4 0.40", "Zn 49 (4 O) 3.61 19.2 19.5 20.1 20.1 0.92", "Zn 70 (4 O) 3.62 24.8 27.6 28.2 27.8 0.41", "Ga 16 (4 O) 3.75 8.7 21.4 21.6 22.4 0.62", "O 130 (InZn2) 3.82 4.75 4.42 4.03 4.65 0.57"]}, "run_times": ["r²SCAN ground state, with core levels and field gradients, in VASP, 2 runs (156 to 157 atoms): 620 to 666 s each on 16 vCPUs (AMD EPYC).", "LAK ground state, with core levels and field gradients, in VASP (157 atoms): 498 s on 16 vCPUs (Intel Xeon).", "HSE06 ground state, with core levels and field gradients, in VASP (157 atoms): 2,945 s on 16 vCPUs (AMD EPYC)."]}